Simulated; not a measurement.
{"material": "amorphous Hf₀.₈P₀.₂O₁.₈N₀.₂ on monolayer MoS₂", "family": "amorphous insulators on monolayer channels", "design": {"channel": "MoS2", "host": "Hf", "guest": "P", "share": 0.2, "nitrogen": 0.1}, "what": "one cell of amorphous Hf₀.₈P₀.₂O₁.₈N₀.₂", "formula": "Hf28N7O63P7", "method": "Quenched from the melt with the learned potential PET-MAD, which also gave the vibrations, and relaxed with its cell in r²SCAN (our DFT code). The gap with vibrations is from one snapshot, so its difference from the gap at rest is noisy. A gap is at Γ. It passes over one filled level for every 20 anions, and up to as many empty ones that are spread over fewer than ten atoms. The optical permittivity is from r²SCAN in VASP.", "check_against_measurements": {"summary": "This method failed its check, against 20 barriers for holes by photoemission on MoS₂ and WS₂ of one or more layers. A change of insulator was 1.31 eV off (root mean square), where 0.5 was allowed and predicting no change gives 1.28. The values were 1.0 eV off, and the worst, one each of TiO₂ and ZnO, 2.5 eV. Three changes of channel on silica were 0.95 eV off, against 0.57. Six conduction edges by internal photoemission were from 0.4 eV too low to 1.4 eV too high. These figures are from before hydrogen was tethered to the anions in the melt. The channel's gap, which the barrier for electrons subtracts, is unchecked, as are the density, the permittivity and the bonds.", "properties": {}}, "caveats": ["By our own rule, a cell is partly crystallised if its cations' strongest Bragg peak is over half a perfect crystal's. Glassy ones have 0.15 to 0.4 of it, and some lie between.", "The hybrid's gaps of these glasses can miss those of real films by about 2 eV either way. Silica's is 9.9 eV against a measured 8.9 (Afanas'ev and Stesmans, 2000)."], "quench_ps": 14.4, "partly_crystallised": false, "density_g_cm3": 7.516, "optical_permittivity_zz": 3.867, "gap_ev": {"r2scan": 4.349, "hse06": 5.36, "dielectric_dependent_pbe0": 6.19, "dielectric_dependent_pbe0_with_vibrations": 5.795}, "cations": {"Hf": {"anions_around": 6.179, "median_bond_angstrom": 2.112}, "P": {"anions_around": 4.0, "median_bond_angstrom": 1.543}}, "largest_force_left_ev_angstrom": 0.566, "structure_from_learned_potential": {"lattice_angstrom": [[11.16, 0.0, 0.0], [0.0, 11.16, 0.0], [0.0, 0.0, 11.16]], "sites_fractional": [["O", 0.6382, 0.9043, 0.7742], ["O", 0.6104, 0.789, 0.546], ["O", 0.8361, 0.0871, 0.5718], ["O", 0.0387, 0.3239, 0.4805], ["O", 0.5137, 0.0137, 0.9171], ["O", 0.5809, 0.3742, 0.0259], ["O", 0.4807, 0.1645, 0.7191], ["P", 0.4087, 0.2572, 0.7884], ["Hf", 0.7383, 0.7102, 0.1011], ["O", 0.3066, 0.4147, 0.5071], ["Hf", 0.4321, 0.7468, 0.5397], ["O", 0.6222, 0.8011, 0.9927], ["N", 0.9402, 0.2599, 0.8042], ["P", 0.9461, 0.5936, 0.2799], ["P", 0.3943, 0.8551, 0.2476], ["O", 0.1023, 0.8108, 0.1346], ["Hf", 0.6568, 0.1661, 0.4726], ["O", 0.3973, 0.2251, 0.9223], ["O", 0.4536, 0.418, 0.2624], ["O", 0.3092, 0.0131, 0.8022], ["Hf", 0.8878, 0.4385, 0.481], ["Hf", 0.6231, 0.9783, 0.2623], ["Hf", 0.4739, 0.9824, 0.7187], ["O", 0.0987, 0.3906, 0.7053], ["N", 0.5052, 0.5852, 0.4444], ["N", 0.4389, 0.7844, 0.7387], ["Hf", 0.1989, 0.873, 0.7964], ["O", 0.3125, 0.4203, 0.0494], ["O", 0.3774, 0.9242, 0.5561], ["N", 0.4739, 0.6016, 0.8869], ["Hf", 0.8003, 0.1885, 0.1772], ["O", 0.8931, 0.6488, 0.3988], ["O", 0.1222, 0.3162, 0.1058], ["O", 0.1353, 0.5441, 0.068], ["P", 0.8137, 0.2294, 0.8757], ["O", 0.2891, 0.9218, 0.3132], ["Hf", 0.342, 0.5198, 0.3768], ["N", 0.0582, 0.7651, 0.9029], ["O", 0.1708, 0.0418, 0.0637], ["Hf", 0.5336, 0.475, 0.6025], ["O", 0.9258, 0.9093, 0.6765], ["O", 0.724, 0.5202, 0.4667], ["O", 0.73, 0.6019, 0.9475], ["P", 0.39, 0.6549, 0.7878], ["Hf", 0.6974, 0.6999, 0.4077], ["Hf", 0.1675, 0.7718, 0.3], ["Hf", 0.1988, 0.2917, 0.5778], ["O", 0.2843, 0.2728, 0.7372], ["O", 0.2927, 0.1565, 0.5129], ["O", 0.8251, 0.2579, 0.0107], ["P", 0.1947, 0.4318, 0.1199], ["O", 0.1112, 0.0947, 0.3521], ["Hf", 0.7449, 0.917, 0.6243], ["Hf", 0.6225, 0.718, 0.8181], ["O", 0.6754, 0.2962, 0.2457], ["O", 0.819, 0.8267, 0.4881], ["O", 0.6728, 0.595, 0.2407], ["O", 0.0666, 0.9954, 0.8508], ["N", 0.8035, 0.0864, 0.8499], ["O", 0.961, 0.4882, 0.8572], ["O", 0.2227, 0.449, 0.2528], ["O", 0.5774, 0.3309, 0.4901], ["Hf", 0.2196, 0.0036, 0.4896], ["Hf", 0.9603, 0.0802, 0.7297], ["O", 0.1529, 0.8771, 0.6224], ["O", 0.4795, 0.3765, 0.7676], ["O", 0.0797, 0.6174, 0.2999], ["O", 0.2806, 0.6899, 0.4271], ["O", 0.0755, 0.1176, 0.5884], ["O", 0.7915, 0.7509, 0.7532], ["Hf", 0.0942, 0.1518, 0.1819], ["P", 0.9745, 0.3938, 0.7574], ["O", 0.0752, 0.8686, 0.4098], ["O", 0.6791, 0.0577, 0.1105], ["O", 0.716, 0.3104, 0.8241], ["O", 0.3857, 0.5896, 0.6591], ["O", 0.8398, 0.8593, 0.0216], ["O", 0.4911, 0.8276, 0.3409], ["Hf", 0.0125, 0.9254, 0.0175], ["O", 0.0044, 0.6555, 0.6529], ["O", 0.9471, 0.2298, 0.2679], ["Hf", 0.9547, 0.1649, 0.4416], ["O", 0.8096, 0.2861, 0.4579], ["Hf", 0.3526, 0.0378, 0.9984], ["O", 0.2855, 0.8586, 0.9693], ["O", 0.7685, 0.0777, 0.3357], ["O", 0.8845, 0.4338, 0.6594], ["O", 0.9171, 0.4615, 0.2914], ["O", 0.4557, 0.9328, 0.1529], ["Hf", 0.6193, 0.4412, 0.3298], ["Hf", 0.6867, 0.9691, 0.949], ["Hf", 0.9325, 0.6637, 0.8127], ["Hf", 0.6178, 0.4621, 0.8769], ["O", 0.3773, 0.1541, 0.135], ["Hf", 0.9892, 0.7979, 0.5523], ["O", 0.2548, 0.6725, 0.8248], ["O", 0.9038, 0.6524, 0.165], ["O", 0.7122, 0.8175, 0.2595], ["O", 0.54, 0.09, 0.3646], ["O", 0.9475, 0.0647, 0.1164], ["Hf", 0.1949, 0.7078, 0.0075], ["O", 0.3309, 0.7429, 0.1936], ["Hf", 0.4433, 0.3142, 0.1072], ["N", 0.6376, 0.5576, 0.7144], ["O", 0.6109, 0.0353, 0.5897]]}, "structure_after_r2scan": {"lattice_angstrom": [[11.453, -0.049, -0.311], [-0.049, 11.072, -0.189], [-0.311, -0.189, 11.024]], "sites_fractional": [["O", 0.6651, 0.8954, 0.7694], ["O", 0.6191, 0.7876, 0.5426], ["O", 0.8268, 0.0953, 0.5696], ["O", 0.043, 0.3464, 0.4778], ["O", 0.5324, 0.0077, 0.9111], ["O", 0.5595, 0.3678, 0.051], ["O", 0.4604, 0.1605, 0.7214], ["P", 0.386, 0.2381, 0.8018], ["Hf", 0.7244, 0.7149, 0.1031], ["O", 0.3118, 0.3909, 0.5287], ["Hf", 0.4429, 0.7296, 0.5349], ["O", 0.6274, 0.8077, 0.9831], ["N", 0.9188, 0.2766, 0.8067], ["P", 0.9251, 0.5938, 0.2567], ["P", 0.3993, 0.8259, 0.2463], ["O", 0.1076, 0.7844, 0.1193], ["Hf", 0.6712, 0.1757, 0.4813], ["O", 0.3967, 0.2028, 0.9354], ["O", 0.4475, 0.3919, 0.2828], ["O", 0.3288, 0.9942, 0.8081], ["Hf", 0.8971, 0.4626, 0.4884], ["Hf", 0.6191, 0.0138, 0.2353], ["Hf", 0.4867, 0.9753, 0.7226], ["O", 0.0963, 0.3879, 0.7263], ["N", 0.4948, 0.5568, 0.4618], ["N", 0.4727, 0.7744, 0.735], ["Hf", 0.1815, 0.8993, 0.7897], ["O", 0.3115, 0.3869, 0.0551], ["O", 0.377, 0.9058, 0.5568], ["N", 0.4001, 0.616, 0.9082], ["Hf", 0.7966, 0.228, 0.186], ["O", 0.8806, 0.6895, 0.3495], ["O", 0.1047, 0.3264, 0.0938], ["O", 0.1662, 0.5476, 0.0511], ["P", 0.8007, 0.2468, 0.8806], ["O", 0.298, 0.8961, 0.3062], ["Hf", 0.3341, 0.4897, 0.3871], ["N", 0.0716, 0.7611, 0.8743], ["O", 0.2797, 0.1347, 0.1265], ["Hf", 0.4945, 0.4461, 0.6183], ["O", 0.9143, 0.9096, 0.6741], ["O", 0.7402, 0.5524, 0.4637], ["O", 0.677, 0.5911, 0.9677], ["P", 0.3831, 0.6718, 0.7786], ["Hf", 0.6988, 0.7245, 0.3908], ["Hf", 0.1716, 0.7361, 0.2806], ["Hf", 0.1826, 0.2823, 0.594], ["O", 0.2585, 0.2417, 0.7605], ["O", 0.2707, 0.1407, 0.5322], ["O", 0.8268, 0.278, 0.0174], ["P", 0.1972, 0.4266, 0.1074], ["O", 0.1052, 0.0952, 0.3629], ["Hf", 0.7395, 0.9291, 0.6133], ["Hf", 0.6383, 0.7075, 0.8165], ["O", 0.6682, 0.3071, 0.2675], ["O", 0.8143, 0.856, 0.4658], ["O", 0.6538, 0.6049, 0.2428], ["O", 0.0575, 0.0067, 0.8573], ["N", 0.7965, 0.1022, 0.8485], ["O", 0.9787, 0.5024, 0.8758], ["O", 0.2196, 0.4479, 0.247], ["O", 0.5913, 0.3365, 0.5107], ["Hf", 0.2299, 0.9821, 0.4731], ["Hf", 0.9469, 0.09, 0.7366], ["O", 0.1344, 0.9106, 0.6097], ["O", 0.4384, 0.3678, 0.7891], ["O", 0.0575, 0.6003, 0.2816], ["O", 0.2844, 0.6649, 0.4168], ["O", 0.0457, 0.1538, 0.6054], ["O", 0.8034, 0.7091, 0.7717], ["Hf", 0.116, 0.1622, 0.189], ["P", 0.9768, 0.4022, 0.7759], ["O", 0.0921, 0.8483, 0.3893], ["O", 0.7271, 0.0726, 0.1037], ["O", 0.6936, 0.3206, 0.8413], ["O", 0.3679, 0.5921, 0.6565], ["O", 0.841, 0.854, 0.02], ["O", 0.4862, 0.7848, 0.346], ["Hf", 0.0104, 0.8852, 0.0084], ["O", 0.9896, 0.6591, 0.5872], ["O", 0.9561, 0.2309, 0.26], ["Hf", 0.9512, 0.179, 0.4385], ["O", 0.8203, 0.3064, 0.4727], ["Hf", 0.3802, 0.0263, 0.0074], ["O", 0.2657, 0.8819, 0.9852], ["O", 0.7746, 0.1066, 0.3356], ["O", 0.8988, 0.4671, 0.6748], ["O", 0.8852, 0.4685, 0.2924], ["O", 0.4609, 0.9045, 0.1582], ["Hf", 0.6131, 0.4567, 0.3523], ["Hf", 0.7054, 0.9739, 0.9454], ["Hf", 0.9581, 0.6515, 0.7698], ["Hf", 0.5768, 0.4547, 0.9005], ["O", 0.5073, 0.1163, 0.1302], ["Hf", 0.9816, 0.8197, 0.5216], ["O", 0.2572, 0.728, 0.7831], ["O", 0.8837, 0.6273, 0.1293], ["O", 0.691, 0.8406, 0.2421], ["O", 0.5535, 0.0857, 0.3758], ["O", 0.0295, 0.042, 0.0986], ["Hf", 0.2371, 0.6994, 0.9775], ["O", 0.3321, 0.7193, 0.1764], ["Hf", 0.4409, 0.2835, 0.1288], ["N", 0.5949, 0.5413, 0.7357], ["O", 0.6105, 0.0493, 0.602]]}, "run_times": ["r²SCAN and HSE06 on the channel in our DFT code, 2 runs (3 to 12 atoms): 8 to 30 s each on 16 vCPUs (AMD EPYC, Intel Xeon).", "melt, quench and vibrations of the glass with PET-MAD, 6 runs (105 atoms): 2,264 to 3,047 s each on 4 vCPUs (AMD EPYC).", "r²SCAN relaxation of the glass in our DFT code, 6 runs (105 atoms): 192 to 1,246 s each on 16 vCPUs (AMD EPYC, Intel Xeon).", "levels of the glass in our DFT code, once with HSE06 and twice with dielectric-dependent PBE0, 6 runs (105 atoms): 442 to 782 s each on 16 vCPUs (AMD EPYC).", "melt and quench of the film with PET-MAD, 16 runs (126 atoms): 1,918 to 2,614 s each on 4 vCPUs (AMD EPYC).", "relaxation of the sheet on the film with PET-MAD and D3, 16 runs (162 atoms): 394 to 1,033 s each on 4 vCPUs (AMD EPYC, Intel Xeon).", "r²SCAN+rVV10 relaxation of the stack in our DFT code, 16 runs (162 atoms): 95 to 273 s each on 16 vCPUs (AMD EPYC)."]}